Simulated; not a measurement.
{"step": "SiH2OC(CH3)(CHC(CH3)(O))* → SiHOC(CH3)(CHC(CH3)(O))* + H*", "face": "CoSi(100)", "about": "Part of a network of reactions for the thermal atomic layer deposition of CoSi on itself. The slab was cut from the crystal at rev-vdW-DF2's lattice (a = 4.419 Å), and is 7.5 Å thick, with its lowest 50% of atoms held and Co and Si outermost. In rev-vdW-DF2 it had the lowest surface energy, by only 1 to 3%, of 29 endings of 6 low-index faces that aren't polar, each in its smallest cell, at chemical potentials midway between those of the film's equilibria with its two neighbouring solids. In rev-vdW-DF2's tests of this slab with Cl, CO and an adatom, a finer k-mesh than the energies' moved an energy of adsorption by up to 0.008 eV (0.5%), a wider cell (where the site was the same) by 0.005 eV (0.3%), and more held layers by 0.01 eV (0.7%), where the percentages are of those energies' mean size. The clean slab has no moment in rev-vdW-DF2, but r²SCAN+rVV10 has a magnetic state that is 20 meV an atom lower, which isn't used.", "method": "Plane-wave PAW DFT in our DFT code. rev-vdW-DF2 made the structures and vibrations, from starts that learned potentials proposed, and r²SCAN+rVV10, optB88-vdW and RPBE are single points on those structures. optB88-vdW is close kin to rev-vdW-DF2, so their agreement shows little, and RPBE has no dispersion, so it binds large fragments too weakly. A star marks what is adsorbed. Each fragment is alone in its cell on a clean face, where a film that grows is crowded and rough. Energies are electronic, with no zero-point energy unless they say so. The slab is Co48Si48, with its lowest 48 atoms held, in a cell of 1.17 nm² by 25 Å, with a dipole correction. Its k-mesh is 2×2 shifted for structures and 3×3 for energies, which are extrapolated from a Gaussian smearing of 0.2 eV. Each energy had a search for lower electronic states. rev-vdW-DF2's also tested for a magnet, and the other methods have spin only where it found one. Wavenumbers are with the slab held still, so by the reduced mass the stretch of a bond to one of its atoms is too low, by up to about half where that atom is much the lighter. Reactants and products are each at their lowest found, and apart, from runs that aren't among those timed here. Atoms count as bonded within 1.22 times the sum of their covalent radii plus 0.1 Å, and hollows of different stacking aren't told apart.", "search": "The learned potential PET-MAD began 18 scans and 40 guesses with the bonds half made, and refined the lowest, which it also tried at 24 other places. Another learned potential climbed from 32 copies of the lowest tops. DFT tried 4 of the lowest paths, and a lower one may exist. Moves between sites and conformers are taken to be faster than the step. One calculator jumped between all these structures, which is the likely cause of any warning on its trajectory's energy.", "known_errors": ["Against 15 barriers of small molecules on Ru, Rh, Ir and NiAl, derived from measurements (three are those of functionals that match molecular beams, one of them RPBE), the mean absolute error was 0.41 eV (46% of the mean size) in rev-vdW-DF2, 0.50 (55%) in r²SCAN+rVV10, 0.35 (39%) in optB88-vdW and 0.16 (18%) in RPBE. On average rev-vdW-DF2 put the 7 from the gas 0.56 eV (77%) too low, the 5 splittings on the surface 0.29 eV (31%) too low and the 3 recombinations 0.28 eV (22%) too high. In rev-vdW-DF2, 29 differences between them of over 0.2 eV (0.87 on average) were 58% off, and 86% had the right sign. So rev-vdW-DF2 missed our pass mark (0.2 eV and 25%, with differences under 50% off and 85% right in sign). RPBE met it. Trends between faces are barely tested. No measured case had a halogen, a precursor or a large ligand, or was on Mo or a silicide.", "A random 162 steps were searched again on PET-MAD alone, about three times as hard and from another seed. In rev-vdW-DF2 its top was over 0.1 eV lower (about 14% of a typical barrier) in 24, and that much higher in 11. Only 10 of the lower ones were converged saddles that lead to the products, and those were at most 0.5 eV lower.", "As a test of the program alone, VASP made r²SCAN+rVV10 single points on the same structures for 1099 steps of smaller fragments without spin. Its barriers differed from our DFT code's by a mean 0.004 eV (0.6% of their mean size), and by at most 0.03."], "outcome": "The top is a saddle that was converged on DFT's forces, with a negative curvature along its mode. DFT relaxations from its two sides gave the structures before and after it. Those could stop at 0.05 eV/Å, so either may be a shelf and no true minimum.", "top_above_the_reactants_eV": {"rev-vdW-DF2": 0.28, "r²SCAN+rVV10": 0.32, "optB88-vdW": 0.29, "RPBE": 0.35, "range": "0.07 eV, 23% of their mean size (0.04 eV without RPBE)"}, "reaction_energy_eV": {"rev-vdW-DF2": 0.46, "r²SCAN+rVV10": 0.51, "optB88-vdW": 0.49, "RPBE": 0.53, "range": "0.07 eV, 14% of their mean size (0.05 eV without RPBE)", "signs": "agree"}, "rates": {"about": "By transition-state theory, at kT/h over the highest in free energy of the top and the two sides, with no tunnelling, diffusion or count of equivalent paths. Where two fragments meet, a constant is per site, and is to be multiplied by both coverages. The adsorbate's atoms vibrate harmonically on a rigid slab, with imaginary modes and those under 50 cm⁻¹ raised to that, which understates the entropy of what is loosely bound.", "°C": [200, 300, 400], "forward": {"rev-vdW-DF2_zero_point_change_to_the_top_eV": -0.09, "rev-vdW-DF2_prefactor_over_the_top_at_300_°C_per_s": "3.1e+13", "log10_rate_constant_per_s": {"rev-vdW-DF2": [9.4, 10.2, 10.8], "r²SCAN+rVV10": [8.9, 9.8, 10.4], "optB88-vdW": [9.1, 10.0, 10.6], "RPBE": [8.6, 9.5, 10.2], "range": [0.8, 0.7, 0.6], "range_without_RPBE": [0.5, 0.4, 0.4]}}, "backward": "In every method its free energy only falls, so it's at the theory's ceiling of kT/h, about 1e13 per s."}, "in_rev-vdW-DF2": {"apart": {"SiH2OC(CH3)(CHC(CH3)(O))*": "C to 1 Co and 1 Si; O to 1 Si; C to 1 Co; C to 1 Si; Si to 2 Co and 2 Si; H to 1 Co", "SiHOC(CH3)(CHC(CH3)(O))*": "O to 1 Si; C to 1 Co (×2); Si to 2 Co and 3 Si; H to 1 Co", "H*": "H to 1 Co and 1 Si"}, "along_the_path": {"before": {"eV_against_the_top_on_the_structures_mesh": -0.07, "parting_Si15–H17_Å": 1.8, "bonded": "O to 1 Si; C to 1 Co (×2); Si to 2 Co and 3 Si; H to 1 Co"}, "top": {"eV_against_the_top_on_the_structures_mesh": 0.0, "parting_Si15–H17_Å": 2.54, "bonded": "O to 1 Si; C to 1 Co (×2); Si to 2 Co and 3 Si; H to 1 Co"}, "after": {"eV_against_the_top_on_the_structures_mesh": -0.01, "parting_Si15–H17_Å": 2.81, "bonded": "O to 1 Si; C to 1 Co (×2); Si to 2 Co and 3 Si; H to 1 Co and 1 Si"}}, "at_the_top": {"bonds_to_the_slab_Å": {"O6–Si(s)": [1.8], "C7–Co(s)": [2.12], "C9–Co(s)": [2.08], "Si15–Co(s)": [2.29, 2.33], "Si15–Si(s)": [2.7, 2.74, 2.81], "H17–Co(s)": [1.53]}, "own_bonds_Å": {"C1–C5": 1.48, "C5–O6": 1.31, "C5–C7": 1.41, "C7–C9": 1.45, "C9–C10": 1.51, "C9–O14": 1.4, "O14–Si15": 1.68, "Si15–H16": 1.49}, "bader_charge_e": -0.59, "bader_charges_e": {"C1": 0.01, "C5": 0.67, "O6": -1.29, "C7": -0.11, "C9": 0.41, "C10": 0.03, "O14": -1.33, "Si15": 1.69}, "work_function_eV": {"clean": 4.79, "with_it": 4.3}, "d_band_centre_of_the_bonded_atoms_when_clean_eV": -1.15, "largest_move_of_a_slab_atom_Å": 0.21, "wavenumbers_cm-1": "265i 83 96 112 147 191 199 208 221 264 270 299 300 328 363 405 435 443 479 541 560 631 678 791 866 909 913 961 979 1000 1011 1090 1190 1229 1303 1324 1348 1378 1404 1408 1424 1447 1797 2116 2550 2907 2955 2994 3017 3043 3065", "structure_Å": "C1 0.00 0.00 2.87; H2 -0.69 -0.27 2.02; H3 -0.55 0.66 3.55; H4 0.26 -0.95 3.35; C5 1.19 0.64 2.27; O6 2.06 -0.18 1.74; C7 1.31 2.04 2.15; H8 0.48 2.62 2.55; C9 2.59 2.72 2.05; C10 2.68 4.09 2.66; H11 2.80 3.99 3.76; H12 3.56 4.64 2.28; H13 1.78 4.69 2.45; O14 3.73 1.98 2.40; Si15 4.88 1.29 1.39; H16 6.06 1.37 2.30; H17 5.04 -1.25 1.41; Si(s) 2.70 0.24 0.11; Co(s) 1.80 2.48 0.13; Co(s) 4.29 1.84 -0.79; Si(s) 6.48 0.96 -0.75; Si(s) 5.89 3.53 0.03; Co(s) 4.91 -0.56 0.05"}}, "notes": ["In rev-vdW-DF2, r²SCAN+rVV10, optB88-vdW, RPBE the top lies below the reactants or the products, so the barrier is only the rise to the higher of those."], "run_times": ["a search for a fragment's poses with the learned potential PET-MAD (113 atoms): 1,451 s on 16 vCPUs (AMD EPYC).", "a search for a step's saddles with the learned potential PET-MAD (113 atoms): 1,503 s on 16 vCPUs (AMD EPYC).", "rev-vdW-DF2 search for a saddle and its ends in our DFT code, with the learned potential PET-MAD choosing the steps, 2 runs (113 atoms): 423 to 895 s each on 16 vCPUs (AMD EPYC).", "rev-vdW-DF2 relaxation of a slab in our DFT code (96 atoms): 26 s on 16 vCPUs (AMD EPYC).", "rev-vdW-DF2 single point on a slab in our DFT code, with a search for lower electronic states, 3 runs (96 to 113 atoms): 18 to 695 s each on 16 vCPUs (AMD EPYC).", "r²SCAN+rVV10 single point on a slab in our DFT code, with a search for lower electronic states, 2 runs (96 to 113 atoms): 173 to 284 s each on 16 vCPUs (AMD EPYC).", "optB88-vdW single point on a slab in our DFT code, with a search for lower electronic states, 2 runs (96 to 113 atoms): 42 to 86 s each on 16 vCPUs (AMD EPYC).", "RPBE single point on a slab in our DFT code, with a search for lower electronic states, 2 runs (96 to 113 atoms): 36 to 85 s each on 16 vCPUs (AMD EPYC).", "searches for saddles and their ends with a learned potential, and not DFT (113 atoms): 32 s on one shared H100.", "rev-vdW-DF2 force constants of an adsorbate by finite differences in our DFT code, 3 runs (113 atoms): 660 to 944 s each on 16 vCPUs (AMD EPYC)."]}